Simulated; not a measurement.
{"material": "amorphous SiO₂/largely crystalline HfO₂ with an oxide layer of 75% Th and 25% Sr", "family": "dipole layers between amorphous silica and largely crystalline hafnia", "design": {"dopant": "Sr", "codopant": "Th", "share": 75}, "added_cations_1e14_per_cm2": {"Sr": 1.81, "Th": 5.44}, "method": "Learned potentials made this structure. NEP89 quenched the two films, and PET-MAD relaxed them, and then, with every mass set to 25 u, melted the middle of the stack at 5000 K, held it at 3200 K for 4.5 ps, cooled it to 1400 K in 9 ps and then to 100 K, and relaxed it. r²SCAN at 500 eV (PAW, Γ point, dipole correction) then relaxed it for up to 12 steps, towards 0.12 eV/Å. Atoms tagged 0 stayed where the potentials put them, and those tagged 2 moved as one body. The undoped stacks' and crystalline oxides' values were calculated beforehand in the DFT code, with the same PAW files. A threshold shift is the vacuum step of a blank, which is the same stack with a layer of HfO₂, less this stack's.", "check_against_measurements": "This method missed its check: for six elements, differences between mean shifts were 0.32 V off, where 0.25 was allowed and predicting no change gives 0.44. That supports a large change's direction, and not its size. The other quantities are unchecked. Measured with Sr alone, in other stacks: the most negative of five caps of unknown dose (Kirsch et al., Applied Physics Letters, 2008), whose shifts were 0.25 to 0.6 V in size (Sivasubramani et al., VLSI Symposium 2007). No measured shift was compared for Th.", "limits": "There is no silicon channel, gate metal or fixed charge, and the layer was put at the interface by hand. The potentials have no explicit long-range electrostatics. PET-MAD's energies favour large dipoles more than r²SCAN's do, so it probably exaggerates differences between layers. The slab's free faces can set its gap. The melt's height is fixed by an assumed volume for each oxide, which the added thickness mostly repeats.", "note": "This is one small glass. Its step scatters from glass to glass by 0.6 to 1.2 V, depending on the layer, so only the mean of many is a prediction. A state's shares are as the DFT code divides it among the atoms, and another division would give other shares.", "zero_of_the_shifts": "The blank only adds HfO₂ to HfO₂, which should shift nothing, yet its vacuum step lies 0.26 ± 0.05 V from that of the stack with no layer, for an unknown cause. So the zero of these shifts is unsure by about that much, and those from the blank were mostly more negative than the measured ones.", "threshold_shift_of_all_cells_V": {"mean": -0.555, "standard_error": 0.072, "cells": 128, "mean_from_the_stack_with_no_layer": -0.291}, "r2SCAN": {"vacuum_step_hafnia_less_silica_eV": -0.415, "slab_gap_eV": 4.0, "highest_filled_state_shares": {"O": 0.96, "Si": 0.0, "Hf": 0.04, "Th": 0.0, "Sr": 0.0}, "lowest_empty_state_shares": {"O": 0.61, "Si": 0.18, "Hf": 0.01, "Th": 0.18, "Sr": 0.03}, "threshold_shift_V": -1.202, "largest_force_left_eV_per_angstrom": 0.096, "dopants": {"Sr": {"effective_coordination_number": 4.68, "oxygen_bond_angstrom": 2.506, "share_of_its_oxygens_on_Si": 0.3, "share_of_its_oxygens_on_Hf": 0.7}, "Th": {"effective_coordination_number": 5.37, "oxygen_bond_angstrom": 2.303, "share_of_its_oxygens_on_Si": 0.36, "share_of_its_oxygens_on_Hf": 0.64}}, "Si_O_Si_bridges": 41, "oxygens_on_one_Si": 13, "O_O_bonds": 0}, "structure_from_the_learned_potentials": {"cell_angstrom": [10.5, 10.5, 30.0], "elements": "O O O O Si O Si O O O O O Si O O Si Si Si O Si Si O O O Si O Si O O Si O O O Si O O O O O Si Si O O Si O O O O O Si Si O O O O O O Si Si O Si O O O Si Si O O Si O O Si O O Hf Hf O O O O O O O O O Hf Hf O Hf O Hf Hf Hf Hf O O Hf O Hf O O O O O O O O Hf Hf O Hf Hf Hf O O O Hf O O O O O O Hf O Hf O O O O O O Hf Hf O O O Hf O O O O Hf Hf O Th O O O Th O O O Th O Th O Th O Th O O Sr O Sr O", "tags": "1011000011011110101110010000111011011111000100010111010000001110010100101121121211222112121112222122121112122222112222212112111112122121111222121111111111111111111111", "positions_angstrom": [[3.212, 8.143, 10.57], [8.443, 6.073, 8.02], [6.232, 4.217, 12.42], [6.699, 8.399, 12.922], [9.724, 2.888, 8.502], [2.887, 0.908, 8.206], [4.263, 3.494, 7.174], [10.034, 6.24, 6.01], [0.871, 9.362, 10.196], [2.239, 10.163, 12.143], [4.219, 4.968, 6.507], [2.518, 6.566, 15.767], [3.633, 1.752, 9.366], [4.092, 5.641, 10.934], [2.457, 0.414, 18.658], [7.697, 0.242, 6.031], [1.917, 1.265, 12.023], [8.454, 5.959, 6.387], [5.706, 0.64, 12.321], [0.689, 6.217, 11.326], [5.89, 4.651, 13.977], [3.634, 6.554, 8.369], [2.22, 6.694, 6.204], [8.816, 0.141, 11.676], [1.938, 1.7, 7.12], [7.77, 4.581, 5.797], [6.352, 8.117, 6.291], [4.83, 7.526, 6.147], [7.694, 4.835, 10.258], [5.845, 0.287, 10.854], [8.506, 2.858, 11.93], [3.028, 2.708, 6.418], [8.913, 8.807, 9.215], [8.939, 5.514, 9.468], [8.655, 2.882, 7.314], [9.231, 1.857, 9.651], [6.079, 6.242, 14.331], [4.304, 4.339, 14.069], [2.816, 1.96, 10.761], [9.321, 1.601, 11.267], [7.491, 9.409, 8.674], [9.236, 10.458, 5.588], [0.541, 7.594, 8.105], [1.928, 8.822, 11.29], [6.641, 9.567, 5.559], [3.904, 3.24, 8.766], [10.012, 4.357, 9.136], [6.713, 9.714, 10.067], [6.643, 8.289, 7.874], [3.265, 6.591, 9.946], [7.776, 4.344, 11.834], [4.247, 8.145, 14.208], [7.672, 0.173, 7.665], [1.017, 7.695, 12.08], [0.144, 10.117, 7.872], [0.609, 8.67, 5.704], [5.844, 3.1, 7.003], [0.024, 8.908, 8.953], [0.727, 7.261, 6.505], [7.322, 1.73, 5.479], [3.292, 7.996, 15.546], [2.415, 2.177, 13.228], [1.729, 6.06, 10.084], [1.306, 0.767, 5.948], [0.179, 10.134, 6.242], [5.867, 7.852, 14.161], [0.671, 2.4, 7.92], [6.897, 3.88, 14.977], [3.73, 6.478, 6.771], [7.495, 7.1, 5.745], [5.021, 1.007, 9.679], [7.357, 3.101, 6.386], [4.382, 8.063, 16.763], [9.417, 9.196, 17.11], [7.471, 7.169, 24.093], [1.18, 3.696, 20.374], [7.748, 0.181, 18.754], [8.619, 1.92, 24.521], [7.256, 7.868, 18.468], [8.945, 3.671, 22.708], [10.403, 5.423, 16.975], [5.063, 0.344, 18.914], [3.369, 5.416, 24.518], [0.972, 3.667, 22.515], [0.932, 8.919, 24.473], [1.206, 0.206, 20.447], [3.774, 1.955, 19.27], [8.62, 8.918, 24.521], [6.41, 3.77, 20.381], [6.22, 3.672, 22.508], [6.356, 7.142, 20.387], [6.427, 3.651, 16.999], [1.021, 7.13, 20.329], [7.472, 3.67, 24.094], [3.375, 8.923, 24.517], [6.179, 8.921, 24.462], [4.811, 8.922, 22.988], [2.279, 5.445, 20.129], [10.063, 8.92, 22.999], [3.374, 1.92, 24.517], [2.43, 3.347, 18.518], [3.691, 3.67, 22.7], [10.327, 0.194, 18.991], [10.278, 8.91, 20.841], [4.984, 6.834, 18.835], [3.695, 7.17, 22.708], [2.238, 8.908, 20.531], [4.81, 1.922, 22.987], [7.474, 0.168, 24.094], [0.93, 1.921, 24.476], [10.062, 1.921, 23.0], [2.224, 3.668, 24.098], [6.448, 0.199, 20.414], [6.165, 1.765, 16.574], [8.944, 7.173, 22.702], [6.174, 5.421, 24.465], [2.224, 7.17, 24.098], [6.221, 7.168, 22.506], [0.973, 7.173, 22.514], [9.924, 7.164, 18.926], [3.694, 0.172, 22.701], [10.342, 5.389, 20.813], [10.32, 1.91, 20.859], [2.229, 0.169, 24.099], [7.719, 5.514, 17.056], [9.128, 5.226, 18.625], [2.137, 9.117, 15.828], [5.112, 3.529, 18.742], [7.568, 1.955, 20.589], [0.927, 5.424, 24.466], [5.224, 5.383, 20.945], [8.617, 5.422, 24.517], [4.808, 5.419, 22.99], [6.238, 6.949, 17.036], [6.178, 1.923, 24.461], [5.057, 8.891, 20.789], [10.257, 3.568, 18.931], [9.033, 1.88, 19.125], [7.72, 3.49, 18.594], [8.947, 0.17, 22.708], [0.973, 0.169, 22.518], [6.222, 0.169, 22.508], [8.965, 9.006, 19.194], [10.058, 5.423, 22.993], [9.757, 6.479, 10.535], [3.212, 5.405, 17.956], [8.93, 10.244, 14.514], [8.534, 5.412, 12.714], [9.162, 1.685, 16.999], [0.35, 7.523, 16.464], [2.366, 1.958, 20.717], [5.057, 1.994, 20.877], [6.637, 8.374, 15.546], [3.157, 4.117, 12.284], [9.728, 7.365, 14.554], [7.664, 0.17, 16.288], [7.568, 8.947, 20.693], [8.881, 8.773, 12.98], [0.402, 1.645, 11.672], [3.746, 8.956, 18.865], [7.614, 5.536, 20.083], [1.991, 7.368, 18.42], [9.234, 4.863, 14.815], [1.066, 5.058, 12.376], [0.836, 0.631, 16.728], [5.108, 5.211, 16.729]]}, "structure_after_r2SCAN": {"cell_angstrom": [10.5, 10.5, 30.0], "elements": "O O O O Si O Si O O O O O Si O O Si Si Si O Si Si O O O Si O Si O O Si O O O Si O O O O O Si Si O O Si O O O O O Si Si O O O O O O Si Si O Si O O O Si Si O O Si O O Si O O Hf Hf O O O O O O O O O Hf Hf O Hf O Hf Hf Hf Hf O O Hf O Hf O O O O O O O O Hf Hf O Hf Hf Hf O O O Hf O O O O O O Hf O Hf O O O O O O Hf Hf O O O Hf O O O O Hf Hf O Th O O O Th O O O Th O Th O Th O Th O O Sr O Sr O", "tags": "1011000011011110101110010000111011011111000100010111010000001110010100101121121211222112121112222122121112122222112222212112111112122121111222121111111111111111111111", "positions_angstrom": [[3.235, 8.188, 10.552], [8.443, 6.073, 8.02], [6.267, 4.284, 12.43], [6.789, 8.456, 12.849], [9.724, 2.888, 8.502], [2.887, 0.908, 8.206], [4.263, 3.494, 7.174], [10.034, 6.24, 6.01], [0.872, 9.357, 10.198], [2.225, 10.186, 12.145], [4.219, 4.968, 6.507], [2.642, 6.652, 15.715], [3.637, 1.752, 9.36], [4.123, 5.686, 10.926], [2.611, 0.505, 18.624], [7.697, 0.242, 6.031], [1.911, 1.293, 12.018], [8.454, 5.959, 6.387], [5.592, 0.671, 12.291], [0.73, 6.223, 11.312], [5.981, 4.737, 13.999], [3.634, 6.554, 8.369], [2.22, 6.694, 6.204], [8.784, 0.151, 11.64], [1.938, 1.7, 7.12], [7.77, 4.581, 5.797], [6.352, 8.117, 6.291], [4.83, 7.526, 6.147], [7.708, 4.868, 10.271], [5.846, 0.298, 10.844], [8.49, 2.863, 11.91], [3.028, 2.708, 6.418], [8.913, 8.804, 9.2], [8.951, 5.525, 9.473], [8.655, 2.882, 7.314], [9.242, 1.862, 9.647], [6.175, 6.331, 14.306], [4.398, 4.401, 14.111], [2.801, 1.949, 10.738], [9.308, 1.605, 11.264], [7.491, 9.409, 8.674], [9.236, 10.458, 5.588], [0.541, 7.594, 8.105], [1.946, 8.843, 11.287], [6.641, 9.567, 5.559], [3.904, 3.24, 8.766], [10.012, 4.357, 9.136], [6.692, 9.716, 10.05], [6.643, 8.289, 7.874], [3.286, 6.628, 9.945], [7.815, 4.37, 11.846], [4.354, 8.236, 14.157], [7.672, 0.173, 7.665], [1.058, 7.7, 12.076], [0.144, 10.117, 7.872], [0.609, 8.67, 5.704], [5.844, 3.1, 7.003], [0.024, 8.908, 8.953], [0.727, 7.261, 6.505], [7.322, 1.73, 5.479], [3.42, 8.074, 15.508], [2.429, 2.206, 13.215], [1.75, 6.113, 10.054], [1.306, 0.767, 5.948], [0.179, 10.134, 6.242], [5.974, 7.941, 14.11], [0.671, 2.4, 7.92], [7.022, 3.981, 14.962], [3.73, 6.478, 6.771], [7.495, 7.1, 5.745], [5.041, 1.039, 9.66], [7.357, 3.101, 6.386], [4.526, 8.148, 16.712], [9.614, 9.305, 17.084], [7.643, 7.268, 24.058], [1.351, 3.781, 20.353], [7.913, 0.279, 18.733], [8.791, 2.018, 24.486], [7.404, 8.008, 18.41], [9.117, 3.77, 22.673], [10.565, 5.484, 16.956], [5.228, 0.435, 18.872], [3.54, 5.515, 24.483], [1.143, 3.766, 22.48], [1.104, 9.018, 24.438], [1.366, 0.306, 20.419], [3.942, 2.042, 19.242], [8.792, 9.016, 24.486], [6.572, 3.877, 20.356], [6.392, 3.77, 22.473], [6.516, 7.248, 20.352], [6.601, 3.74, 17.0], [1.191, 7.229, 20.299], [7.643, 3.768, 24.059], [3.546, 9.022, 24.482], [6.35, 9.02, 24.427], [4.982, 9.02, 22.953], [2.434, 5.532, 20.116], [10.234, 9.019, 22.964], [3.546, 2.019, 24.482], [2.601, 3.439, 18.5], [3.862, 3.768, 22.665], [10.479, 0.298, 18.971], [10.448, 9.004, 20.805], [5.15, 6.949, 18.788], [3.867, 7.269, 22.673], [2.408, 9.008, 20.487], [4.982, 2.02, 22.952], [7.646, 0.267, 24.059], [1.102, 2.02, 24.441], [10.234, 2.019, 22.965], [2.396, 3.767, 24.063], [6.608, 0.289, 20.381], [6.327, 1.87, 16.553], [9.115, 7.272, 22.668], [6.346, 5.519, 24.43], [2.396, 7.268, 24.063], [6.393, 7.267, 22.471], [1.145, 7.271, 22.479], [10.094, 7.267, 18.876], [3.866, 0.271, 22.666], [10.494, 5.49, 20.763], [10.487, 2.006, 20.833], [2.401, 0.268, 24.064], [7.883, 5.622, 17.036], [9.313, 5.307, 18.62], [2.267, 9.198, 15.793], [5.276, 3.622, 18.709], [7.731, 2.049, 20.568], [1.098, 5.523, 24.431], [5.382, 5.481, 20.899], [8.788, 5.521, 24.482], [4.98, 5.518, 22.955], [6.405, 7.047, 16.995], [6.35, 2.021, 24.426], [5.223, 8.991, 20.733], [10.428, 3.648, 18.918], [9.192, 1.98, 19.118], [7.897, 3.597, 18.587], [9.119, 0.268, 22.673], [1.144, 0.267, 22.483], [6.394, 0.268, 22.473], [9.135, 9.102, 19.172], [10.23, 5.522, 22.958], [9.798, 6.486, 10.524], [3.417, 5.47, 17.975], [9.085, 10.348, 14.495], [8.619, 5.412, 12.711], [9.298, 1.793, 16.966], [0.501, 7.592, 16.471], [2.54, 2.047, 20.697], [5.22, 2.096, 20.841], [6.772, 8.476, 15.473], [3.276, 4.122, 12.311], [9.837, 7.395, 14.574], [7.827, 0.246, 16.309], [7.746, 9.041, 20.669], [8.984, 8.81, 13.04], [0.387, 1.649, 11.698], [3.894, 9.067, 18.817], [7.766, 5.653, 20.044], [2.181, 7.444, 18.396], [9.359, 4.911, 14.832], [1.161, 5.064, 12.338], [0.968, 0.722, 16.692], [5.278, 5.296, 16.703]]}, "run_times": ["melt and quench of 2 cells with the learned potential PET-MAD, 64 runs (166 atoms): 2,112 to 5,669 s each on 4 vCPUs (AMD EPYC, Intel Xeon).", "r²SCAN relaxation, 128 runs (166 atoms): 172 to 1,540 s each on 16 vCPUs (AMD EPYC, Intel Xeon).", "HSE06 single point, 4 runs (166 atoms): 456 to 964 s each on 16 vCPUs (AMD EPYC, Intel Xeon)."]}